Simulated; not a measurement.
{"formula": "Li2AgZrF8", "space_group": "I-4", "property": "magnetic ground state among collinear orders", "method": {"name": "r²SCAN", "program": "dft", "known_error": "On insulators without a U in our tests, it told rightly whether a magnet has a net moment or is an antiferromagnet in 124 of 135, missed measured ordered moments by 0.4 μB on average, and gave an order to 9 of 22 that really have none. Its competing phases and elements may have used any of our builds. Put on one zero, their energies agreed within 0.13 meV per atom in nine of ten, but about one magnetic run in fifty ended in another state."}, "notes": ["The moments are spins alone, and a site's is that within a sphere whose radius is about 0.4 of its atom's shortest bond.", "A label such as F1 counts that element's sites, in the structure's order."], "caution": "Some of these results are doubtful; see the notes after them.", "values": {"magnetic_order": "ferromagnetic", "kind_of_order_is_decided_in_this_method": false, "net_moment_μB_per_formula_unit": 1.0, "magnetisation_T": 0.085, "site_moments_μB": {"Ag": 0.61, "F1": 0.08}, "list_of_orders": [{"order": "parallel spins", "energy_meV_per_magnetic_atom": 0}, {"order": "spins opposed in half of the Ag–Ag pairs at 5.11 Å and half at 6.37 Å", "energy_meV_per_magnetic_atom": 0.4}, {"order": "spins opposed in all of the Ag–Ag pairs at 5.11 Å and half at 6.37 Å", "energy_meV_per_magnetic_atom": 0.4}, {"order": "spins opposed in none of the Ag–Ag pairs at 5.11 Å and all at 6.37 Å", "energy_meV_per_magnetic_atom": 0.5}]}, "structure": {"cell": {"a": 5.113, "c": 10.483}, "sites": [["Li", "2a", 0, 0, 0], ["Li", "2c", 0, 0.5, 0.25], ["Ag", "2b", 0, 0, 0.5], ["Zr", "2d", 0, 0.5, 0.75], ["F", "8g", 0.1585, 0.2967, 0.9196], ["F", "8g", 0.2053, 0.7678, 0.3169]], "relaxed_in": "r²SCAN", "starting_structure": "a calculated one from the Open Quantum Materials Database"}, "ground_state": {"method": "r²SCAN", "program": "dft", "energy_above_hull_meV_per_atom": 42}, "notes_on_the_results": {"notes": ["By their coarse meshes of k-points, the list's energies can be several meV off.", "The lowest orders that were compared lie within 1 meV per magnetic atom of each other, so in this method the crystal would order only below about 10 K, if at all, unless other pairs of spins couple more strongly.", "The magnetic order is undecided, since the lowest states are too close to rank with confidence. One of them has opposed spins and no net moment, and the values are for another.", "This is the lowest state found from five collinear starts. The list's distances and energies, per Ag, are from rougher runs with fewer k-points, on the structure relaxed from parallel spins. With the full k-points, and relaxed only where that promised a gain, the best other state lies 0.4 meV per Ag higher. The list leaves out the state without moments, which lies at +340.", "Without a U, the gap in r²SCAN of a compound with moments on an open d shell can be several times too narrow."]}}